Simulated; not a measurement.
{"formula": "CuPdBr4", "space_group": "C2/m", "property": "Bader charges", "method": {"name": "r²SCAN+U+rVV10 (U = 3 eV on Cu), with Bader's analysis of the density", "program": "our DFT code", "known_error": "In our tests on over 100 crystals, our DFT code's and VASP's mean charges of an element differed by 0.01 e in the median, and by about 0.3 e at most, in perchlorates, where our DFT code's match a calculation with all the electrons."}, "notes": ["Sites are numbered by element in the order of the structure's list, and are given only where an element's atoms differ by 0.05 e or more.", "A Bader charge is not an oxidation state: in a salt it's usually smaller, and in an alloy it also counts how the atoms share the space.", "Our own script averages the atoms' charges, and gives any maximum of the density on a bond between two like atoms of a non-metal or metalloid to those atoms.", "The remaining notes are on the crystal's structure and ground state.", "In our tests on five chlorides and bromides, the gap in r²SCAN with a U was up to 1.5 eV too narrow.", "r²SCAN+U+rVV10 can choose the wrong magnetic order, or give one to a crystal that really has none.", "Where Cu is beyond divalent, the gap and the moments can be false: r²SCAN with a U gave both to LaCuO₃, whose films are paramagnetic metals (Wang et al., arXiv:2504.07369, 2025)."], "structure": {"cell": {"a": 12.193, "b": 3.507, "c": 7.417, "beta": 90.27}, "sites": [["Cu", "2a", 0, 0, 0], ["Pd", "2d", 0, 0.5, 0.5], ["Br", "4i", 0.1227, 0, 0.6127], ["Br", "4i", 0.3752, 0, 0.9087]], "relaxed_in": "r²SCAN+U+rVV10 (U = 3 eV on Cu)", "starting_structure": "a calculated one from the Alexandria database"}, "values": {"mean_charges_e": {"Cu": 0.8, "Pd": 0.49, "Br": -0.32}, "charges_of_unlike_sites_e": {"Br1": -0.25, "Br2": -0.4}, "mean_basin_volumes_Å3": {"Cu": 12.7, "Pd": 18.5, "Br": 31.8}}, "ground_state": {"method": "r²SCAN+U+rVV10", "program": "our DFT code", "energy_above_hull_meV_per_atom": 27, "magnetic_order": "antiferromagnetic"}, "run_times": {"this_property": ["Our DFT code, r²SCAN+U+rVV10 single point with Bader charges (24 atoms, 96 k-points, spin-polarised): 3.6 min on 16 vCPUs (Intel Xeon)."]}}